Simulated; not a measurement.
{"formula": "Cs2Se4S", "space_group": "P-1", "property": "orbital make-up of the electronic states", "method": {"name": "r²SCAN+rVV10, with Löwdin's projections of the states", "program": "our DFT code", "known_error": "In our tests on 61 crystals, our DFT code and VASP agreed within 0.05 eV on a centre and 1 point on a share nine times in ten, but another choice of orbitals often changes a share by 10 to 60% of itself, and typically moves a centre by 0.1 eV, or by 0.3 for an early metal's d and 0.7 for a metal's p."}, "notes": ["Our DFT code projects the states on free atoms' orbitals, made orthogonal by Löwdin's method, and our own script averages over energy, so counts and shares are approximate.", "A shell's centre is the mean energy of the middle 80% of its filled states, over all its element's atoms, and its marks are the means around their 10% and 90% points. Its count includes its share of the bonds, so a formally empty shell has one too.", "Energies are from the valence-band top, and states are counted down to −17 eV. A shell may have gaps between its marks, so its centre is a mean and needn't be a level. Weight in a distant band can pull a mark far out, and the centre too.", "The shares of the highest filled and the lowest empty state are means over any states that are degenerate with them. Those within 0.3 eV can differ, since a flatter band nearby can outweigh that state.", "The rest of the states lies in shells that aren't named, such as most elements' outer s, or in no orbital, as between the atoms. Most metals' empty p shells aren't projected on, so their neighbours' counts and shares take in part of that weight.", "The empty d shell of Cs isn't projected on, so the other atoms' shares take in part of that weight.", "These states are calculated without spin–orbit coupling, which would split Cs 5p and Se 4p."], "caution": "The crystal's structure or ground state is in some doubt; see the notes after the results.", "values": {"filled_shells": {"Cs 5p": {"electrons_per_atom": 6.0, "centre_eV": -8.47, "lower_mark_eV": -8.7, "upper_mark_eV": -8.2}, "Se 4p": {"electrons_per_atom": 4.4, "centre_eV": -2.56, "lower_mark_eV": -6.8, "upper_mark_eV": -0.4}, "S 3p": {"electrons_per_atom": 4.3, "centre_eV": -3.8, "lower_mark_eV": -8.1, "upper_mark_eV": -1.4}}, "shares_within_0.3_eV_of_the_valence_band_top_percent": {"Se 4p": 94, "S 3p": 2, "the rest": 4}, "shares_within_0.3_eV_of_the_conduction_band_bottom_percent": {"Se 4p": 64, "S 3p": 18, "the rest": 18}, "shares_of_the_highest_filled_state_percent": {"Se 4p": 95, "S 3p": 1, "the rest": 4}, "shares_of_the_lowest_empty_state_percent": {"Se 4p": 63, "S 3p": 18, "the rest": 19}}, "structure": {"cell": {"a": 7.133, "b": 7.914, "c": 9.403, "alpha": 108.14, "beta": 103.15, "gamma": 100.7}, "sites": [["Cs", "2i", 0.218, 0.1802, 0.3673], ["Cs", "2i", 0.2588, 0.5767, 0.8033], ["Se", "2i", 0.0783, 0.2372, 0.9513], ["Se", "2i", 0.2542, 0.5117, 0.167], ["Se", "2i", 0.2405, 0.7849, 0.5002], ["Se", "2i", 0.4089, 0.066, 0.7198], ["S", "2i", 0.2913, 0.0603, 0.9222]], "relaxed_in": "r²SCAN+rVV10", "starting_structure": "a calculated one from the Alexandria database"}, "ground_state": {"method": "r²SCAN+rVV10", "program": "our DFT code", "energy_above_hull_meV_per_atom": 30, "magnetic_order": "none"}, "notes_on_the_results": {"notes": ["The highest energy at which Cs 5p holds most of the states is −8.24 eV, and the next band begins 2.40 eV above that.", "The remaining notes are on the crystal's structure and ground state.", "The crystal's relaxation moved far from the starting structure.", "At its size, the gap in r²SCAN+rVV10 is typically 20 to 40% too narrow, by our tests, and can be under half the real one."]}, "run_times": {"this_property": ["Our DFT code, r²SCAN+rVV10 single point with density of states (14 atoms, 80 k-points, 504-point k-mesh for the density of states): 2.0 min on 16 vCPUs (Intel Xeon)."]}}